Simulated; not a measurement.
{"formula": "U2AsN2", "space_group": "P-3m1", "property": "plasma frequency and Fermi velocity", "method": {"name": "r²SCAN", "program": "The DFT code and BoltzTraP2 26.3.1", "known_error": "In our tests on 28 metals, its plasma frequencies missed the measured ones by 13% in the median and were mostly too high, most of all in the magnets Fe and FeSn, at 1.7 and 2.6 times the measured."}, "notes": ["BoltzTraP2 interpolated the bands from 776 irreducible k-points. The sums over the Fermi surface are at 300 K, without spin–orbit coupling. The plasma frequency is Drude's, unscreened. All electrons are taken to have one mean free path λ, which isn't calculated. Correlations that make electrons heavier are left out.", "In reality an actinide's 5f bands are much changed by spin–orbit coupling and by correlation, which are left out, so these figures are only a rough guide wherever those bands reach the Fermi level.", "These are the figures of the magnetic order that is given, and can change much with that order.", "The remaining notes are on the crystal's structure and ground state.", "A partly filled 5f shell has several states in r²SCAN, and a calculation can end in one that is up to 0.1 eV per atom above the lowest, with another gap and another ranking of the magnetic orders. In our tests, r²SCAN's volumes for metals with moments on uranium ran from 4% too small to 7% too large. In our tests against measurement, r²SCAN bound U₂N₃ too strongly, by 0.12 to 0.15 eV per atom, though it had UN's formation energy right.", "DFT can miss strong correlation in the 5f bands of uranium, so the real states at the Fermi level may be quite different.", "r²SCAN can give a metal moments that are too large, or that the real one lacks, and can choose the wrong order."], "caution": "The crystal's structure or ground state is in some doubt; see the notes after the results.", "structure": {"cell": {"a": 3.84, "c": 6.803}, "sites": [["U", "2d", "1/3", "2/3", 0.2915], ["As", "1a", 0, 0, 0], ["N", "2d", "1/3", "2/3", 0.6265]], "relaxed_in": "r²SCAN", "starting_structure": "a calculated one from the Materials Project"}, "values": {"plasma_frequency_eV": 1.24, "rms_fermi_velocity_1e5_m_per_s": 1.63, "resistivity_times_mean_free_path_1e-16_ohm_m2": 55.1, "lowest_plasma_frequency_eV": 1.23, "highest_plasma_frequency_eV": 1.25, "resistivity_times_mean_free_path_along_best_axis_1e-16_ohm_m2": 53.7, "resistivity_times_mean_free_path_along_worst_axis_1e-16_ohm_m2": 55.9, "spin_polarisation_of_current_percent": 100}, "ground_state": {"method": "r²SCAN", "program": "dft", "energy_above_hull_meV_per_atom": 0, "magnetic_order": "ferromagnetic"}, "notes_on_the_results": {"notes": ["The plasma frequency is 1.23 eV in the ab plane and 1.25 along c, with a root mean square of 1.24.", "The resistivity times λ is 55.9 × 10⁻¹⁶ Ω m² in the ab plane and 53.7 along c, with a harmonic mean of 55.1.", "The mean plasma frequency is 1.24 eV for the majority spin and 0.00 eV for the minority spin, which add in squares. In these sums the two spins have 0.38 and 0.00 states per eV and atom. With one relaxation time, the current's spin polarisation is 100%, in favour of the majority spin.", "The remaining notes are on the crystal's structure and ground state.", "Learned potentials relaxed some other structures of this formula and put them higher, and DFT didn't calculate them, so one may still be lower.", "The ground state's moments on uranium are the spins alone, without the orbital moments that spin–orbit coupling brings. The real moments on uranium, and their order, may be quite different, and in many such metals they vanish."]}, "run_times": {"this_property": ["r²SCAN single point with band energies, 5 runs (5 atoms, 1,352 k-points, spin-polarised): from 21 s (bands at 107 k-points) to 34 s (bands at 776 k-points) on 16 vCPUs (AMD EPYC), summing to 2.1 min.", "BoltzTraP2, band interpolation and Boltzmann transport, 3 runs (5 atoms, 7 bands): from 4 s (107 irreducible k-points) to 10 s (776 irreducible k-points) on 4 vCPUs (AMD EPYC), summing to 18 s.", "Together these used 35 vCPU-minutes."]}}